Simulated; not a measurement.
{"property": "how strain changes a hop's barrier", "host": "diamond", "formula": "C", "defect": "an interstitial vanadium", "symbol": "V_i", "method": "Plane-wave PAW DFT, in a supercell of 256 sites with one k-point away from Γ, Gaussian smearing of 0.01 eV and no symmetry, at 0 K and without vibrations, dispersion or spin–orbit coupling. The starts are the lowest form and the highest saddle of the lowest path for long-range travel that a search with elastic bands had found in r²SCAN, without strain and with an older build. r²SCAN relaxed the atoms to 0.005 eV/Å without strain, and to 0.01 at each strain of the series. The saddle, to twice those forces, came from a minimum-mode search that tested its curvature and order once but not its ends, and was mostly followed by relaxations across that mode and our own Newton steps along it. HSE06 and PBEsol each moved the atoms again, without strain. Each method has its own lattice and elastic constants, and its cutoff's middle is 450 eV in r²SCAN, 390 eV in HSE06 and 390 eV in PBEsol. Each relaxed cell was searched for lower electronic states, with an open shell's net spin held. A strained one starts from the unstrained structure and magnetic order, so another form may come lower under strain. Dipoles come from the stress less the perfect supercell's, averaged over the defect's own symmetry.", "known_error": "This kind missed its check against measurements. The main methods missed five measured migration volumes, all small, by 93% of their mean size on average. Only one was in a host with a gap, germanium, where r²SCAN has the right sign but over twice the size. No saddle's anisotropy was checked. A migration volume can depend on the supercell's size, mostly in oxides and Ge. In r²SCAN a larger supercell changed 13 of 77 migration volumes by over 10% and 0.5 Å³, with a median of 19% among those. Ten of them were among the 32 in oxides, and two among the five in Ge.", "definitions": "Strain and stress are positive in tension. The conventional cell's a lies along x and its b in the plane of x and y, and tensors are listed as xx, yy, zz, yz, xz and xy. The elastic dipole is minus the formation energy's slope in the strain, with the atoms' chemical potentials fixed. The relaxation volume is that energy's slope in the pressure, where 1 Å³ is 6.24 meV/GPa. It's the crystal's change of volume at a fixed number of sites. An atom's listed neighbours are only its nearest, and may leave out bonds that are over about a tenth longer. The barrier is the saddle's energy over the lowest form's, which needn't lie beside it, and leaves out the defect's formation. The migration dipole is the saddle's less the mean over the lowest form's orientations, and a positive migration volume means that pressure raises the barrier. Under biaxial strain the crystal is a film on the named plane with a free face, and under uniaxial stress a bar along the named direction with free sides, both by linear elasticity. Slopes are for the printed orientation under each equivalent plane or direction. The series takes at each sign the one that lowers the energy most, as if the defect could turn, and does so for the form and the saddle separately, so it gives the easiest copy of this hop, which needn't be enough for long-range travel. The barrier's slopes hold only while a strain splits the lowest form's orientations by less than kT.", "notes": ["Another form lay within 0.15 eV of the lowest, and could fall below it under strain.", "This charge needn't be the stable one at a given Fermi level.", "At a biaxial strain of +1% in r²SCAN, the saddle may have changed its form, as its energy is 44 meV lower than the stresses account for.", "At some strains the program doubted the state or energy of the saddle (changed_orbitals)."], "host_crystal": {"space_group": "Fd-3m"}, "lowest_form": {"charge": 0, "net_spin_μB": 1}, "saddle": {"charge": 0, "net_spin_μB": 1}, "hop": {"largest_moves_between_its_ends": "V by (-1.0, -0.7, 1.0) Å", "classical_rates_with_an_assumed_prefactor_of_1e13_per_s": {"at_400_°C": {"range_of_the_methods_in_decades": 2.6}, "at_1000_°C": {"range_of_the_methods_in_decades": 1.4}}}, "agreement_of_the_methods": "Each of the defect's volumes and slopes has 3 methods. Of the 6 that aren't close to zero, they agree on every sign, and their range is a median 4% of the largest size.", "run_times": ["r²SCAN relaxation and search for lower states of the perfect supercell, in the DFT code (256 atoms): 114 s on 8 vCPUs (AMD EPYC).", "r²SCAN relaxation and search for lower states, in the DFT code (257 atoms): 443 s on 8 vCPUs (AMD EPYC 9755).", "r²SCAN relaxations and searches for lower states under strain of the perfect supercell, in the DFT code, 7 runs (256 atoms): 117 to 241 s each on 8 vCPUs (AMD EPYC).", "r²SCAN relaxations and searches for lower states under strain, in the DFT code (257 atoms): 3,276 s on 8 vCPUs (Intel Xeon).", "r²SCAN saddle search and search for lower states, in the DFT code (257 atoms): 12,925 s on 8 vCPUs (AMD EPYC 9755).", "r²SCAN saddle searches and searches for lower states under strain, in the DFT code (257 atoms): 8,105 s on 8 vCPUs (Intel Xeon).", "HSE06 relaxation and search for lower states of the perfect supercell, in the DFT code (256 atoms): 571 s on 8 vCPUs (AMD EPYC).", "HSE06 relaxation and search for lower states, in the DFT code (257 atoms): 27 s on one H100.", "HSE06 saddle search and search for lower states, in the DFT code (257 atoms): 42 s on one H100.", "PBEsol relaxation and search for lower states of the perfect supercell, in the DFT code (256 atoms): 39 s on 8 vCPUs (AMD EPYC).", "PBEsol relaxation and search for lower states, in the DFT code (257 atoms): 342 s on 8 vCPUs (Intel Xeon).", "PBEsol saddle search and search for lower states, in the DFT code (257 atoms): 436 s on 8 vCPUs (Intel Xeon)."]}